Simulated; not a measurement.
{"formula": "V6Mo5Mn", "space_group": "Immm", "property": "orbital make-up of the electronic states", "method": {"name": "r²SCAN, with Löwdin's projections of the states", "program": "our DFT code", "known_error": "In our tests on 61 crystals, our DFT code and VASP agreed within 0.05 eV on a centre and 1 point on a share nine times in ten, but another choice of orbitals often changes a share by 10 to 60% of itself, and typically moves a centre by 0.1 eV, or by 0.3 for an early metal's d and 0.7 for a metal's p."}, "notes": ["Our DFT code projects the states on free atoms' orbitals, made orthogonal by Löwdin's method, and our own script averages over energy, so counts and shares are approximate.", "A shell's centre is the mean energy of the middle 80% of its filled states, over all its element's atoms, and its marks are the means around their 10% and 90% points. Its count includes its share of the bonds, so a formally empty shell has one too.", "Energies are from the Fermi level, and states are counted down to −12 eV, or −17 for V 3d and Mo 4d. A shell may have gaps between its marks, so its centre is a mean and needn't be a level. Weight in a distant band can pull a mark far out, and the centre too.", "Densities of states are of both spins, and are converged to about 5%, except beside narrow peaks and in dips. Those at the Fermi level are averaged over about 0.1 eV, so beside a steep edge they take in its tail.", "The rest of the states lies in shells that aren't named, such as most elements' outer s, or in no orbital, as between the atoms. Most metals' empty p shells aren't projected on, so their neighbours' counts and shares take in part of that weight.", "The remaining notes are on the crystal's structure and ground state.", "r²SCAN can give a metal moments that are too large, or that the real one lacks, and can choose the wrong order."], "values": {"filled_shells": {"V 3d": {"electrons_per_atom": 3.9, "centre_eV": -1.72, "lower_mark_eV": -3.6, "upper_mark_eV": -0.4}, "Mo 4d": {"electrons_per_atom": 5.4, "centre_eV": -2.24, "lower_mark_eV": -3.9, "upper_mark_eV": -0.7}, "Mn 3d": {"electrons_per_atom": 5.7, "centre_eV": -2.38, "lower_mark_eV": -3.6, "upper_mark_eV": -0.7}}, "states_at_the_fermi_level_per_eV_per_atom": 0.64, "mean_states_per_eV_per_atom_in_ranges_from_the_fermi_level": {"−1.5 to 0 eV": 1.29, "−0.3 to 0 eV": 0.74, "0 to 0.3 eV": 0.52, "0 to 1.5 eV": 0.72}, "shares_at_the_fermi_level_percent": {"V 3d": 45, "Mo 4d": 28, "Mn 3d": 8, "the rest": 19}, "states_at_the_fermi_level_per_eV_per_atom_of_its_element": {"V 3d": 0.58, "Mo 4d": 0.43, "Mn 3d": 0.61}}, "structure": {"cell": {"a": 4.267, "b": 6.087, "c": 13.032}, "sites": [["V", "4g", 0, 0.2487, 0], ["V", "8l", 0, 0.2511, 0.3329], ["Mo", "2b", 0, 0.5, 0.5], ["Mo", "4i", 0, 0, 0.1676], ["Mo", "4j", 0.5, 0, 0.3369], ["Mn", "2c", 0.5, 0.5, 0]], "relaxed_in": "r²SCAN", "starting_structure": "a calculated one from the Alexandria database"}, "ground_state": {"method": "r²SCAN", "program": "our DFT code", "energy_above_hull_meV_per_atom": 26, "magnetic_order": "antiferromagnetic"}, "notes_on_the_results": {"notes": ["Within 1.5 eV of the Fermi level the density of states, per eV and atom and averaged over about 0.1 eV, is highest (1.69) at −0.65 eV. Within 1.5 eV of the Fermi level it is lowest (0.48) at +0.30 eV."]}, "run_times": {"this_property": ["Our DFT code, r²SCAN single point with density of states (24 atoms, 144 k-points, 825-point k-mesh for the density of states, spin-polarised): 3.2 min on 16 vCPUs (AMD EPYC)."]}}